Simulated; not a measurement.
{"property": "binding energies and charge levels of a defect pair", "host": "germanium", "formula": "Ge", "space_group": "Fd-3m", "defect": "N on a site of Ge next to Sb on a site of Ge", "symbol": "N_Ge–Sb_Ge", "method": "The defects' values and the gaps are calculated by DFT, and not measured. The main ones are the hybrid HSE06's, with r²SCAN's beside them where those were obtained. The program is the DFT code, a plane-wave PAW code, at 420 eV, with one mean-value k-point in each supercell. In every functional the cell is held at r²SCAN's lattice, and the host's sites and the distances between them are r²SCAN's. At each charge r²SCAN relaxed many starts in the small cell (sites, bonds made or broken, spins and random moves), and the best of those in the main cell. HSE06 then relaxed the best few at the charges that might be stable, with further starts where a carrier might settle on one atom. In the main cell the lowest states' energies add r²SCAN's change from that k-point to a 2×2×2 mesh. Charged cells have Kumagai and Oba's correction (Phys. Rev. B 89, 195205), by our own code, with the static permittivity. Band edges are the perfect crystal's in the same functional, a hybrid's from a coarse mesh plus r²SCAN's change to a fine one, and they aren't shifted to the measured gap. As a check of the size, r²SCAN's lowest structures were relaxed again in the large cell. There is no spin–orbit coupling, dispersion term or vibrational energy. Each run's spin is collinear and fixed. Open shells with no net spin were tried only on dangling bonds in a covalent crystal, or where some moments had turned over by themselves. Holes on separate anions were mostly tried only with parallel spins, so their net spin is undecided.", "known_error": "Against 60 measured levels of pairs, most of them in Si and none a deep one in an oxide, this method's HSE06 missed by 0.09 eV on average and by at most 0.42, so close levels or spins may be in the wrong order, and 14 of the 60 came out metastable or at or beyond a band's edge. Against 18 measured binding energies HSE06 missed by 0.21 eV on average and by at most 0.74, nearly always binding too strongly. Other functionals' values weren't checked against measurements. Levels in wide-gap oxides and nitrides are probably less sure, since they move with the share of exact exchange. The large cell moved about 95% of r²SCAN's levels and bindings by 0.09 eV or less, though it tends to move a layered host's further. Searching 61 defects again, with three times the random moves, found a lower state in HSE06 for 5 of them, by 0.2 to 0.5 eV, and at 7 of 183 stable charges.", "definitions": "The two parts are nearest neighbours of their kinds of site, and an interstitial lies beside its partner or on an atom beside it. A binding energy is the separate parts' energy less the pair's, so it's positive where they attract. At a fixed charge the parts share it in the cheapest way that their counted states allow, which may leave a hole (h⁺) or an electron (e⁻) to the crystal. At a given Fermi level each has its own stable charge, and electrons come and go at that level. A neutral defect is the lowest of its neutral state and its charged ones with their carriers given to the crystal, at the band's edge or self-trapped. Each charge has the lowest sites, shape and spin that were found for it, so a level may join states on unlike sites. Levels are thermodynamic. Stable charges, structures and unlabelled values are HSE06's. A level at or just beyond an edge is of a localised state, and may lie inside the real gap, above all where HSE06's is too narrow. Another functional's values are for the same charges, from its own valence band, and may lie outside its own gap. They're left out where no such state was obtained in it, or its lowest isn't counted. A state isn't counted if a carrier has over 30% of its weight spread on the far half of the atoms, so shallow, hydrogen-like levels are missing, and such a donor or acceptor shows as charged across the gap. Nor is one in which the host breaks down at an extreme charge, by joining its anions with more holes than the parts bring or by further atoms leaving their sites, though most that have a milder charge's shape do count, as do most pairs with v_O at +2. Such states weren't searched in full. A state's energy is its cell's less the perfect cell's, with its electrons exchanged at the valence band's top and no reservoir for its atoms. Its nearest atoms are in Å from its middle. An atom's moment is the spin in its share of the cell, which can be a neighbour's dangling bond's. A small v is a vacancy.", "notes_with_values_in_HSE06_unless_they_name_another_method": [], "band_gap_eV": {"HSE06": 0.75, "r2SCAN": 0.35}, "binding_energies": {"at_fixed_charge": [{"reaction": "N_Ge(-1) + Sb_Ge(+1) → N_Ge–Sb_Ge(0)", "binding_eV": {"HSE06": 1.08, "r2SCAN": 1.06, "r2SCAN_in_the_large_cell": 1.07}}], "by_fermi_level_in_HSE06": [{"fermi_level": "the valence band's top", "reaction": "N_Ge(+1) + Sb_Ge(+1) + 2 e⁻ → N_Ge–Sb_Ge(0)", "binding_eV": {"HSE06": 0.39}}, {"fermi_level": "mid-gap", "reaction": "N_Ge(0) + Sb_Ge(+1) + e⁻ → N_Ge–Sb_Ge(0)", "binding_eV": {"HSE06": 1.08}}, {"fermi_level": "the conduction band's bottom", "reaction": "N_Ge(-1) + Sb_Ge(+1) → N_Ge–Sb_Ge(0)", "binding_eV": {"HSE06": 1.08}}], "between_neutral_defects_in_HSE06": {"binding_eV": {"HSE06": 1.45}, "with_their_carriers_in_the_crystal": ["Sb_Ge(+1)"]}}, "stable_charges_in_HSE06": [0], "charge_transition_levels": [], "parts_alone": {"N_Ge": {"stable_charges_in_HSE06": [1, 0, -1], "charge_transition_levels": [{"transition": "(+1/0)", "above_valence_band_eV": {"HSE06": 0.31, "r2SCAN": 0.06, "r2SCAN_in_the_large_cell": 0.13}, "below_conduction_band_in_HSE06_eV": 0.44}, {"transition": "(0/-1)", "above_valence_band_eV": {"HSE06": 0.38, "r2SCAN": 0.24, "r2SCAN_in_the_large_cell": 0.22}, "below_conduction_band_in_HSE06_eV": 0.37}]}, "Sb_Ge": {"stable_charges_in_HSE06": [1], "charge_transition_levels": []}}, "states": [{"method": "HSE06, with r²SCAN's change to the finer mesh in its energy", "charge": 0, "stable_for_fermi_levels_eV": [0.0, 0.75], "net_spin_μB": 0, "structure": "One Sb lies on a 4-fold site of Ge, with 3 Ge at 2.61 to 2.62 Å and 1 N at 3.14 Å. One N lies 0.88 Å from a 4-fold site of Ge, with 3 Ge at 1.93 to 1.94 Å. Those two atoms are 3.14 Å apart.", "energy_eV": {"HSE06": 1721.57}, "of_which_Kumagai_Oba_correction_eV": 0, "nearest_atoms": ["Sb -0.91 0.91 -0.91", "N 0.91 -0.91 0.91", "Ge 1.72 0.65 1.72", "Ge 1.72 -1.72 -0.65", "Ge -0.65 -1.72 1.72", "Ge -2.52 -0.37 -2.52", "Ge -2.52 2.52 0.37", "Ge 0.37 2.52 -2.52", "Ge 3.27 -3.27 0.46", "Ge 3.27 -0.46 3.27", "Ge 0.45 -3.27 3.27"]}, {"method": "HSE06, with r²SCAN's change to the finer mesh in its energy", "charge": -1, "stable_for_fermi_levels_eV": null, "net_spin_μB": 1, "structure": "One N lies between the sites, with 2 Ge at 1.88 Å and 1 Sb at 2.19 Å. One Sb lies 0.71 Å from a 4-fold site of Ge, with 1 N at 2.19 Å and 6 Ge at 2.72 to 3.42 Å. A 4-fold site of Ge is empty, 1.03 Å from the N and 1.77 Å from the Sb. Those two atoms are 2.19 Å apart. Its largest moments, in μB, are 0.11 on Sb, 0.10 on Ge and 0.10 on Ge.", "energy_eV": {"HSE06": 1723.057}, "of_which_Kumagai_Oba_correction_eV": 0.078}, {"method": "HSE06, with r²SCAN's change to the finer mesh in its energy", "charge": -2, "stable_for_fermi_levels_eV": null, "net_spin_μB": 0, "structure": "One N lies between the sites, with 2 Ge at 1.82 Å. One Sb lies 0.56 Å from a 4-fold site of Ge, with 1 N at 2.55 Å and 4 Ge at 2.68 to 3.18 Å. A 4-fold site of Ge is empty, 1.33 Å from the N and 1.92 Å from the Sb. Those two atoms are 2.55 Å apart.", "energy_eV": {"HSE06": 1723.725}, "of_which_Kumagai_Oba_correction_eV": 0.295}], "search": {"charges_tried": [-2, -1, 0, 1, 2, 3, 4], "r2SCAN_relaxations_in_the_small_cell": 408, "r2SCAN_relaxations_in_the_main_cell": 25, "HSE06_relaxations": 5}, "host_crystal": {"lattice": "relaxed in r²SCAN", "primitive_cell_Å": ["0.0000 2.8377 -2.8377", "-2.8373 -2.8377 0.0000", "0.0000 2.8377 2.8377"], "atoms_Å": ["Ge -2.1280 0.7094 -2.1283", "Ge -0.7093 2.1283 2.1283"], "static_permittivity_in_r2SCAN_xx_yy_zz": [17.6, 17.6, 17.6], "supercells": {"small": {"atoms": 64, "nearest_image_Å": 11.3}, "main": {"atoms": 216, "nearest_image_Å": 17.0, "matrix": [[3, 6, 3], [3, 0, 3], [3, 0, -3]], "k_point": [0.23, -0.23, -0.25]}, "large": {"atoms": 440, "nearest_image_Å": 23.7}}}, "run_times": ["search of many r²SCAN relaxations, four at a time, in the small cell, 11 runs (64 atoms): 1,153 to 2,601 s each on 16 vCPUs (AMD EPYC, Intel Xeon).", "r²SCAN relaxation, in the main cell: 79 s on 32 vCPUs (AMD EPYC).", "r²SCAN relaxation, in the main cell, 25 runs: 7 to 23 s each on one H100.", "HSE06 band edges, in the primitive cell (2 atoms): 10 s on 32 vCPUs (AMD EPYC).", "r²SCAN band edges, in the primitive cell, 2 runs (2 atoms): 6 to 20 s each on 32 vCPUs (AMD EPYC).", "HSE06 relaxation, in the main cell, 6 runs: 16 to 51 s each on one H100.", "r²SCAN single point, in the main cell on 2×2×2 k-points: 239 s on 32 vCPUs (AMD EPYC).", "r²SCAN single point, in the main cell on 2×2×2 k-points, 8 runs: 11 to 22 s each on one H100.", "r²SCAN single point, in the main cell, 4 runs: 5 to 7 s each on one H100.", "r²SCAN relaxation, in the large cell, 2 runs: 14 to 19 s each on one H100."]}